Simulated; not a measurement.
{"material": "amorphous Zn₅₆In₂₄Si₂₀ oxide", "family": "amorphous oxide semiconductors", "design": {"base": "Zn", "second": "Si", "second_percent": 20, "third": "In", "third_percent": 24, "fourth": null, "fourth_percent": 0}, "nominal_atomic_percent": {"In": 10.34, "O": 56.9, "Si": 8.62, "Zn": 24.14}, "method": "One cell of this glass, which learned potentials quenched from the melt and DFT then relaxed. One cell's values scatter about the glass's. Springs kept the hot anions from pairing. So fast a quench leaves more disorder than a real glass has, and the composition may really crystallise or unmix. VASP then calculated the cells in r²SCAN+rVV10 at one k-point, without spin. A cell counts as relaxed if no force is over 0.15 eV/Å. A learned potential proposes how the ions follow a strain or a field, and directions in which it slides are pinned. That can leave one cell's modulus a fifth too high. The moduli are Voigt's averages, an upper bound. Neighbours are counted within 1.32 times the cation's usual distance to its three nearest anions, and their means are over the cations. The mean bond length averages each kind of bond's median. The formation energy is from the elements' crystals and molecules, whose runs had their own cutoff and k-meshes, with no correction. The electrons' responses are plain r²SCAN's. ε∞ is from our DFT code, by perturbation theory on a 3×3×3 mesh, with the cells as VASP had relaxed them. The ions' part of κ is VASP's, with Born charges from a finite field at one k-point. The spectrum is VASP's, of independent electrons on a 3×3×3 mesh, with the empty bands raised by HSE06's shift. Tauc's line is fitted where α is 30,000 to 200,000 per cm, and no gap is given where it ends well below the cells' lowest transitions. The index is at 633 nm, from our DFT code's ε∞, with that spectrum's dispersion.", "check_against_measurements": {"summary": "Against measurements on dense films and bulk glasses of oxides and oxynitrides, this method's mean error, and its root-mean-square error in a change, were: density 1% low and 5% (45 cases); Young's modulus 18% low and 21% (29 cases); index 1% high and 3% (34 cases); dielectric constant κ 3% low and 37% (76 cases); Tauc gap 13% low and 23% (31 cases, and 1 with no value). Over amorphous materials of all sorts, they were 1% high and 2% for 50 bond lengths, and 1% high and 13% for 53 coordination numbers. No formation energy or thermal conductivity was compared. Those cases had ε∞ from VASP's finite field at one k-point, so the index and κ with our DFT code's ε∞ haven't been compared with measurements.", "properties": {"density": {"bar": "met", "least_change_taken_as_resolved": "12%"}, "Young's modulus": {"bar": "missed, with an error in a change of 21% (23% among films), against a bar of 11% and 64% for predicting no change", "least_change_taken_as_resolved": "26%"}, "refractive index": {"bar": "missed, with an error in a change of 4.1% among films, against a bar of 3.5% and 19% for predicting no change", "least_change_taken_as_resolved": "7%"}, "dielectric constant κ": {"bar": "missed, with an error in a change of 37% (45% among films), against a bar of 15% and 90% for predicting no change", "least_change_taken_as_resolved": "57%"}, "mean bond length": {"bar": "missed, with an error in a change of 2.7% among films, against a bar of 2% and 22% for predicting no change", "least_change_taken_as_resolved": "4%"}, "mean coordination number": {"bar": "missed, with an error in a change of 13% (15% among films), against a bar of 10% and 69% for predicting no change", "least_change_taken_as_resolved": "17%"}}}, "atoms_in_the_cell": {"In": 10, "O": 55, "Si": 8, "Zn": 24}, "density_g_per_cm3": 5.306, "youngs_modulus_gpa": 94.073, "mean_coordination": 4.595, "mean_bond_length_angstrom": 1.975, "formation_energy_ev_per_atom": -1.966, "static_dielectric_constant": 12.689, "refractive_index": 1.971, "bulk_modulus_gpa": 110.943, "shear_modulus_gpa": 34.619, "electronic_dielectric_constant": 3.729, "hse06_gap_between_levels_at_gamma_ev": 2.817, "failures": [], "structure_from_the_learned_potential": {"cubic_cell_side_angstrom": 10.659, "positions_angstrom": {"In": [[7.817, 0.591, 2.283], [7.957, 5.064, 9.006], [0.376, 5.884, 2.032], [5.509, 9.309, 1.17], [4.888, 10.602, 4.59], [9.25, 3.113, 6.339], [2.482, 9.58, 9.278], [1.627, 4.504, 9.832], [7.906, 10.335, 6.124], [0.625, 2.493, 2.054]], "O": [[8.419, 4.201, 4.7], [3.009, 2.803, 9.279], [6.432, 1.208, 5.967], [3.962, 10.56, 8.289], [2.615, 7.15, 5.736], [2.069, 6.827, 2.672], [1.877, 7.732, 8.634], [7.137, 10.512, 0.431], [6.605, 7.987, 2.4], [8.509, 8.304, 5.754], [7.245, 9.926, 8.14], [5.794, 8.308, 9.964], [9.661, 3.765, 8.35], [4.943, 3.123, 1.049], [10.583, 6.774, 6.443], [4.604, 2.928, 6.572], [7.709, 2.624, 2.59], [0.36, 5.955, 10.588], [9.575, 7.19, 2.731], [5.383, 4.259, 4.365], [4.148, 1.859, 4.188], [9.645, 9.253, 10.55], [0.71, 9.257, 4.912], [9.129, 1.226, 9.179], [9.389, 8.215, 8.229], [5.913, 1.98, 8.601], [0.355, 2.796, 10.372], [9.492, 1.053, 6.279], [8.217, 6.757, 10.304], [5.658, 9.185, 5.846], [0.854, 1.997, 4.033], [7.186, 3.59, 6.988], [1.949, 1.729, 6.306], [5.643, 0.274, 2.602], [6.055, 4.77, 9.808], [2.51, 1.353, 1.663], [2.343, 5.259, 7.926], [1.009, 10.051, 7.656], [8.334, 3.413, 10.459], [6.083, 6.694, 4.923], [0.46, 3.926, 5.824], [9.949, 4.095, 2.515], [4.42, 7.211, 7.863], [1.874, 4.166, 1.396], [9.865, 0.884, 1.465], [8.076, 6.096, 7.185], [3.334, 6.12, 10.08], [2.769, 3.884, 4.891], [0.626, 9.433, 2.035], [8.244, 10.016, 3.898], [3.504, 9.418, 3.602], [1.045, 0.039, 10.357], [3.394, 9.147, 0.618], [4.715, 6.115, 1.59], [7.46, 5.119, 2.335]], "Si": [[6.106, 2.373, 7.036], [10.579, 10.208, 0.822], [4.295, 3.281, 4.955], [9.547, 2.718, 9.633], [1.512, 2.851, 5.217], [3.062, 6.611, 8.518], [8.418, 3.998, 3.099], [9.132, 7.308, 6.876]], "Zn": [[10.152, 7.4, 9.839], [10.049, 10.261, 8.623], [6.935, 5.138, 5.667], [3.683, 4.543, 1.598], [2.451, 10.119, 2.184], [1.465, 5.58, 6.176], [4.539, 7.398, 5.866], [5.386, 9.198, 8.016], [3.256, 1.594, 7.678], [7.735, 8.655, 9.664], [0.615, 0.287, 5.847], [2.157, 8.112, 4.096], [5.392, 6.478, 10.316], [8.065, 6.958, 1.585], [4.852, 3.262, 9.695], [1.166, 8.322, 6.682], [5.747, 6.01, 3.161], [6.794, 3.752, 0.984], [2.134, 1.641, 10.47], [3.118, 7.289, 1.176], [9.971, 8.854, 3.645], [4.379, 1.727, 2.216], [7.084, 8.287, 4.294], [7.195, 0.773, 9.421]]}}, "structure_relaxed_by_dft": {"cubic_cell_side_angstrom": 10.615, "positions_angstrom": {"In": [[7.774, 0.597, 2.275], [7.922, 5.032, 8.962], [0.372, 5.844, 2.043], [5.473, 9.287, 1.174], [4.856, 10.573, 4.591], [9.209, 3.087, 6.322], [2.473, 9.525, 9.233], [1.618, 4.473, 9.799], [7.849, 10.287, 6.091], [0.61, 2.471, 2.045]], "O": [[8.378, 4.191, 4.701], [2.973, 2.782, 9.239], [6.404, 1.237, 5.935], [3.959, 10.508, 8.252], [2.626, 7.119, 5.719], [2.068, 6.776, 2.661], [1.858, 7.675, 8.604], [7.063, 10.516, 0.433], [6.599, 7.973, 2.361], [8.493, 8.275, 5.712], [7.243, 9.884, 8.108], [5.778, 8.286, 9.93], [9.65, 3.753, 8.323], [4.907, 3.114, 1.05], [10.558, 6.729, 6.382], [4.579, 2.969, 6.541], [7.655, 2.616, 2.598], [0.362, 5.927, 10.556], [9.52, 7.126, 2.762], [5.358, 4.251, 4.308], [4.093, 1.857, 4.184], [9.55, 9.18, 10.533], [0.722, 9.214, 4.874], [9.097, 1.216, 9.127], [9.407, 8.209, 8.169], [5.864, 1.978, 8.566], [0.358, 2.767, 10.353], [9.454, 1.027, 6.26], [8.187, 6.716, 10.236], [5.652, 9.167, 5.837], [0.839, 1.96, 4.021], [7.164, 3.602, 6.995], [1.952, 1.734, 6.282], [5.617, 0.274, 2.624], [6.025, 4.752, 9.756], [2.481, 1.331, 1.662], [2.346, 5.209, 7.885], [1.051, 10.018, 7.605], [8.297, 3.387, 10.426], [6.069, 6.683, 4.907], [0.436, 3.907, 5.789], [9.904, 4.067, 2.521], [4.412, 7.18, 7.836], [1.854, 4.15, 1.418], [9.814, 0.868, 1.464], [8.044, 6.099, 7.168], [3.321, 6.078, 10.046], [2.737, 3.898, 4.848], [0.615, 9.351, 2.015], [8.22, 9.992, 3.888], [3.504, 9.369, 3.595], [1.007, 0.007, 10.291], [3.373, 9.122, 0.608], [4.691, 6.112, 1.59], [7.426, 5.109, 2.323]], "Si": [[6.07, 2.395, 7.011], [10.508, 10.141, 0.812], [4.265, 3.292, 4.921], [9.516, 2.701, 9.603], [1.499, 2.843, 5.188], [3.056, 6.561, 8.482], [8.371, 3.987, 3.097], [9.119, 7.284, 6.831]], "Zn": [[10.134, 7.365, 9.772], [10.005, 10.236, 8.515], [6.924, 5.148, 5.661], [3.663, 4.531, 1.641], [2.421, 10.067, 2.198], [1.477, 5.54, 6.133], [4.541, 7.394, 5.844], [5.385, 9.146, 8.011], [3.249, 1.579, 7.649], [7.719, 8.625, 9.635], [0.629, 0.29, 5.781], [2.153, 8.06, 4.071], [5.389, 6.458, 10.303], [8.048, 6.93, 1.552], [4.803, 3.268, 9.659], [1.184, 8.287, 6.649], [5.723, 5.99, 3.154], [6.753, 3.735, 0.978], [2.119, 1.597, 10.42], [3.089, 7.26, 1.147], [9.922, 8.81, 3.629], [4.351, 1.714, 2.206], [7.095, 8.244, 4.242], [7.161, 0.784, 9.376]]}}, "run_times": ["r²SCAN response to a field in our DFT code, 4 runs (95 to 100 atoms): 24 to 33 s each on one H100."]}